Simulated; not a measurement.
{"formula": "Cs3U2NpS9", "space_group": "P-3m1", "property": "magnetic ground state among collinear orders", "method": {"name": "r²SCAN+rVV10", "program": "dft", "known_error": "On compounds of Ce, Yb and the actinides in our tests, it told rightly whether a magnet has a net moment or is an antiferromagnet in 29 of 41, and gave moments to 30 of 43 that have no magnetic order."}, "notes": ["The moments are spins alone, and a site's is that within a sphere whose radius is about 0.4 of its atom's shortest bond.", "A label such as S1 counts that element's sites, in the structure's order.", "The values with spin–orbit coupling rest on a further run, with no atom moved and the spins started along c. All the others leave it out. A small change in an actinide's spin doesn't show that the coupling matters little.", "A partly filled 5f shell has several states in r²SCAN, and a calculation can end in one that is up to 0.1 eV per atom above the lowest, with another gap and another ranking of the magnetic orders.", "The moments on uranium and neptunium are the spins alone, without the orbital moment, which opposes the spin and is usually as large or larger. The real moments on uranium and neptunium, and their order, may be quite different, or they may vanish.", "r²SCAN puts the filled 5f levels of uranium and neptunium too high and the empty ones too low, so the real gap may be much wider than r²SCAN's.", "The ground state's two gaps alone don't show whether spin–orbit coupling has inverted the bands.", "With spin–orbit coupling a gap in r²SCAN+rVV10 is usually too narrow, unless the bands are inverted, so it needn't be nearer the real one than the gap without."], "caution": "Some of these results are doubtful; see the notes after them.", "structure": {"cell": {"a": 7.385, "c": 9.049}, "sites": [["Cs", "1a", 0, 0, 0], ["Cs", "2d", "1/3", "2/3", 0.3349], ["U", "2d", "1/3", "2/3", 0.8325], ["Np", "1b", 0, 0, 0.5], ["S", "3e", 0.5, 0, 0], ["S", "6i", 0.1697, 0.8303, 0.6717]], "relaxed_in": "r²SCAN+rVV10", "starting_structure": "a calculated one from the Alexandria database"}, "values": {"magnetic_order": "ferrimagnetic", "kind_of_order_is_decided_in_this_method": true, "net_moment_μB_per_formula_unit": 1.0, "magnetisation_T": 0.027, "site_moments_μB": {"U": [1.14, 0.05], "Np": [2.88, -2.93], "S1": -0.04, "S2": [-0.01, -0.04]}, "with_spin_orbit": {"sizes_of_spin_moments_μB": {"U": {"from": 0.05, "to": 1.03}, "Np": 2.72}, "net_spin_moment_μB_per_formula_unit": 0.92}, "without_it_on_the_same_k_points": {"sizes_of_spin_moments_μB": {"U": {"from": 0.04, "to": 1.14}, "Np": 2.91}, "net_spin_moment_μB_per_formula_unit": 1.0}, "list_of_orders": [{"order": "the ground state's order (spins opposed in all of the Np–U pairs at 5.22 Å and none at 7.39 Å)", "energy_meV_per_magnetic_atom": -41}, {"order": "spins opposed in all of the Np–U pairs at 5.22 Å, all of the U–U pairs at 5.23 Å and none of the Np–U pairs at 7.39 Å", "energy_meV_per_magnetic_atom": -7.0}, {"order": "spins opposed in none of the Np–U pairs at 5.22 Å, all of the U–U pairs at 5.23 Å and all of the Np–U pairs at 7.39 Å", "energy_meV_per_magnetic_atom": -2.8}, {"order": "Np opposed to U (spins opposed in all of the Np–U pairs at 5.22 Å, none of the U–U pairs at 5.23 Å and all of the Np–U pairs at 7.39 Å)", "energy_meV_per_magnetic_atom": -2.7}, {"order": "parallel spins", "energy_meV_per_magnetic_atom": 0}]}, "ground_state": {"method": "r²SCAN+rVV10", "program": "dft", "energy_above_hull_meV_per_atom": 0}, "notes_on_the_results": {"notes": ["By their coarse meshes of k-points, the list's energies can be several meV off.", "Spins are opposed in all of the Np–U pairs at 5.22 Å and in none of the U–U pairs at 7.38 Å. The pairs that S bridges at over 140° are Np–S–U at 5.22 Å (179°), all opposed.", "This is the lowest state found from 19 collinear starts. The list's distances and energies, per magnetic atom, are from rougher runs with fewer k-points, on one structure close to the final one. With the two compared states relaxed and with the full k-points, this state lies 92 meV per magnetic atom below parallel spins. The list leaves out further states, from −2.0 up. In the list, the states at −7.0, −2.8, −2.7 and 0 are metals. The atoms that count as magnetic here are half of the U and all of the Np.", "Parallel spins weren't found with it split alike, so the difference between the two isn't a coupling of spins alone.", "A distortion to a lower symmetry shifts atoms by up to 0.07 Å, which is averaged out in the structure that is given. Before that averaging, half of U has 6 S at 2.55 Å and half has 6 S (3 at 2.55 and 3 at 2.68 Å)."]}}